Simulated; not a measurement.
{"formula": "NaLaSe4", "space_group": "P4/nbm", "property": "spin–orbit splittings at the band edges", "method": {"name": "r²SCAN with spin–orbit coupling", "program": "dft", "known_error": "In our tests on 11 semiconductors with no atom heavier than tellurium, r²SCAN's split-off energies were typically 5% under the measured ones (in Carrier and Wei, arXiv:cond-mat/0403409), while its gaps are usually too narrow, and its spin splittings have had only one test against measurement (Sakano et al., arXiv:1205.3005)."}, "notes": ["The bands, and so the gap, were made self-consistent with spin–orbit coupling, with no atom moved.", "The crystal has an inversion, which with time reversal keeps every level twofold, so no band's spins are split.", "Coordinates of k are in the reciprocal axes of the conventional cell."], "caution": "The crystal's structure or ground state is in some doubt; see the notes after the results.", "structure": {"origin_choice": 2, "cell": {"a": 6.34, "c": 7.645}, "sites": [["Na", "2a", 0.25, 0.25, 0], ["La", "2b", 0.25, 0.25, 0.5], ["Se", "8m", 0.1165, 0.8835, 0.2552]], "relaxed_in": "r²SCAN+rVV10", "starting_structure": "a calculated one, made by putting other elements into a structure from the Materials Project or the Crystallography Open Database and relaxing it with the learned potential PET-OMat"}, "values": {"r²SCAN_gap_without_the_coupling_eV": 1.04, "r²SCAN_gap_with_the_coupling_eV": 1.03, "valence_top_at": "Γ", "conduction_bottom_at": "near k = (0.27, 0.27, 0)", "valence_spin_splitting_meV": 0, "valence_spin_splitting_coefficient_α_eV_Å": 0, "conduction_spin_splitting_meV": 0, "conduction_spin_splitting_coefficient_α_eV_Å": 0}, "ground_state": {"method": "r²SCAN+rVV10", "program": "dft", "energy_above_hull_meV_per_atom": 14, "magnetic_order": "none"}, "notes_on_the_results": {"notes": ["Without the coupling, neither edge is a threefold level that lies clear of the other bands, so no split-off energy is given.", "The remaining notes are on the crystal's structure and ground state.", "At its size, the gap in r²SCAN+rVV10 is typically 20 to 40% too narrow, by our tests, and can be under half the real one."]}, "run_times": {"this_property": ["r²SCAN single point, 2 runs (12 atoms): 5 s (36 k-points) and 14 s (150 k-points) on 4 vCPUs.", "r²SCAN single point with band energies, 5 runs (12 atoms, 36 k-points): from 8 s (bands at 25 k-points) to 29 s (bands at 43 k-points) on 4 vCPUs, summing to 76 s.", "r²SCAN+SOC single point with band energies (12 atoms, 36 k-points, with a search for the band edges over many further k-points): 16 s on 16 vCPUs (Intel Xeon).", "Together these used 11 vCPU-minutes."]}}